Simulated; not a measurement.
{"reaction": "AgCl(N2) → AgCl + N2", "what": "Loss of N2 from chloro(dinitrogen)silver as a neutral molecule, in the gas", "ligands": {"N2": "dinitrogen"}, "about": "Each species is calculated as one uncharged molecule in vacuum, in its lowest form found, whatever its form in a real solid, liquid or vapour. Molecules are chosen to fill series, and some have never been made.", "series": ["Loss of N2 from MCl(N2) as a neutral molecule, in the gas", "Loss of L from AgClL as a neutral molecule, in the gas"], "method": {"program": "The DFT code, in Gaussian basis sets, with all electrons and scalar relativity (X2C).", "structures": "Shapes, conformers and spins were searched with the learned potential OrbMol-v2. The lowest few of each spin were then relaxed in PBE0-D3(BJ), which also gave the harmonic vibrations. That used x2c-TZVPPall on C and H, and the energies' basis on other atoms.", "energies": "Single points on those structures, each with a search for lower electronic states, in x2c-TZVPPall (quadruple zeta from K on) with added diffuse functions, and with no counterpoise correction. Open shells are unrestricted, and so is a singlet where that lowers it. Each species has the spin that is lowest in ωB97M-V, which is the main method. ωB97M(2) is a double hybrid. Its second-order term can fail badly for a partly filled d shell, above all in the first row.", "CCSD(T)": "On restricted Hartree–Fock orbitals, in x2c-TZVPPall, plus MP2's change on going to x2c-QZVPPall with added diffuse functions. Hf to Hg instead have cc-pwCVTZ-PP and cc-pwCVQZ-PP, with core potentials. The valence is correlated, with any shells just under it, and the rest is frozen. It isn't extrapolated to a complete basis.", "thermal_terms": "An ideal gas at 1 bar, of rigid rotors with PBE0-D3(BJ)'s unscaled harmonic vibrations. The entropy of modes under about 100 cm⁻¹ is damped by Grimme's formula. Only one conformer counts, so entropies and free energies of floppy molecules are rough. All the methods share these terms, and the spin–orbit shift.", "charges_and_bond_orders": "Intrinsic charges and spin populations come from the DFT code's own form of intrinsic atomic orbitals, and bond orders are Wiberg–Mayer indices in similar orbitals.", "spin_orbit_coupling": "Its shift is that of self-consistent two-component PBE0, in a triple-zeta basis with spin–orbit core potentials on heavy atoms. A light degenerate radical has its first-order lowering instead, and a free F, Cl or Br atom has its hydride's shift plus that lowering (an atom's from the DFT code's built-in PBE atom)."}, "check_against_measurements": "This reaction counts as unchecked, as the check had too few cases like it. On 25 measured binding enthalpies of neutral ligands (mostly CO on transition metals, and amines and ethers on group 13), ωB97M-V is off by a mean of 13 kJ/mol (12%), and misses the marks that were set beforehand.", "check_of_the_search": "Of 139 random reactions that were searched again, with 2.5 times the effort and other random starts, 0 of 263 species and 2 of 32 saddles came out over 4 kJ/mol lower. The largest fall in a barrier was 41 kJ/mol (13%). The reaction enthalpies moved by a mean of 0.1 kJ/mol (0.04%). That leaves out 1 whose repeat hadn't ended.", "products_less_reactants": {"enthalpy_at_298_K_kJ_per_mol": {"ωB97M-V": 41.1, "PBE0-D3(BJ)": 51.9, "r²SCAN-D4": 67.4, "ωB97M(2)": 52.9, "CCSD(T)": 52.6}, "agreement": "The 5 values agree on its sign. They span 26 kJ/mol, or 64% of ωB97M-V's.", "its_parts_kJ_per_mol": {"ωB97M-V electronic energy": 45.2, "spin–orbit shift": 0.4, "PBE0-D3(BJ) zero-point energy": -4.8, "heating to 298 K": 0.4}, "PBE0-D3(BJ)_entropy_at_298_K_J_per_mol_K": 128, "ωB97M-V_Gibbs_energy_at_1_bar_kJ_per_mol": {"298 K": 3, "500 K": -24, "700 K": -51}, "D3(BJ)_dispersion's_part_of_PBE0's_value_kJ_per_mol": 3.9}, "the_broken_bond_in_PBE0-D3(BJ)": {"ligand": "N2", "distances_Å": {"Ag–N": 2.097}, "bond_order": 0.28, "relaxed_force_constant_N_per_m": 84, "ligand's_intrinsic_charge_e": 0.05, "ligand's_Bader_charge_e": 0.01, "electronic_energy_to_part_the_unrelaxed_fragments_kJ_per_mol": 57, "their_relaxation_afterwards_kJ_per_mol": {"the rest": -1, "the ligand": 0}}, "ceilings_on_the_rate": {"method": "A rough ceiling, as no path was searched: the equilibrium constant, times the rate at which the two products would rejoin if every collision of hard spheres 5 Å across did so, and at most kT/h. A barrier to rejoining, a change of spin or the need to line up makes the real rate lower, perhaps by powers of ten. It's the forward rate alone, in the high-pressure limit, so a small molecule at a reactor's pressure can be far slower, and a surface far faster. The rates aren't checked against measurements, and an error of 10 kJ/mol changes one 8-fold at 300 °C. The methods share their entropies, whose error can be tenfold too, and isn't in the spread.", "200 °C": {"log10_of_the_rate_per_s": {"ωB97M-V": 12.2, "PBE0-D3(BJ)": 11.0, "r²SCAN-D4": 9.3, "ωB97M(2)": 10.9, "CCSD(T)": 10.9}, "spread_across_methods_in_powers_of_ten": 2.9, "in_ωB97M-V": {"set_by": "the products' parting", "ΔH_kJ_per_mol": 39, "log10_of_the_prefactor_of_exp(−ΔH/RT)_per_s": 16.5}}, "300 °C": {"log10_of_the_rate_per_s": {"ωB97M-V": 13.0, "PBE0-D3(BJ)": 12.0, "r²SCAN-D4": 10.6, "ωB97M(2)": 11.9, "CCSD(T)": 11.9}, "spread_across_methods_in_powers_of_ten": 2.4, "in_ωB97M-V": {"set_by": "the products' parting", "ΔH_kJ_per_mol": 38, "log10_of_the_prefactor_of_exp(−ΔH/RT)_per_s": 16.4}}, "400 °C": {"log10_of_the_rate_per_s": {"ωB97M-V": 13.1, "PBE0-D3(BJ)": 12.7, "r²SCAN-D4": 11.5, "ωB97M(2)": 12.6, "CCSD(T)": 12.6}, "spread_across_methods_in_powers_of_ten": 1.7, "at the cap that kT/h sets": ["ωB97M-V"]}}, "species": [{"species": "AgCl(N2)", "name": "chloro(dinitrogen)silver", "formula": "AgClN2", "spin": "singlet", "starts_relaxed": {"by the learned potential": 32, "by DFT, until clearly higher": 4}, "in_PBE0-D3(BJ)": {"bonds_to_the_centre": [{"ligand": "Cl", "count": 1, "distances_Å": {"Ag–Cl": 2.259}, "bond_order": 0.59, "relaxed_force_constant_N_per_m": 197, "ligand's_intrinsic_charge_e": -0.64}, {"ligand": "N2", "count": 1, "distances_Å": {"Ag–N": 2.097}, "bond_order": 0.28, "relaxed_force_constant_N_per_m": 84, "ligand's_intrinsic_charge_e": 0.05}], "angles_degrees": {"Cl–Ag–N": [180]}, "centre's_charge_e": {"intrinsic": 0.59, "Bader": 0.56}, "dipole_moment_D": 6.24, "highest_filled_level_eV": -7.53, "orbital_gap_eV": 5.13, "zero_point_energy_kJ_per_mol": 21.7, "entropy_at_298_K_J_per_mol_K": 310, "strongest_harmonic_infrared_bands_[cm⁻¹,km/mol]": [[236, 13], [371, 17], [2463, 52]], "atoms_Å": "Ag 0.000 0.000 0.000; Cl -1.792 0.654 1.209; N 1.665 -0.607 -1.122; N 2.531 -0.922 -1.704"}}, {"species": "AgCl", "name": "silver monochloride", "formula": "AgCl", "spin": "singlet", "spins_tried": ["singlet", "triplet"], "starts_relaxed": {"by the learned potential": 14, "by DFT, until clearly higher": 2}, "in_PBE0-D3(BJ)": {"bonds_to_the_centre": [{"ligand": "Cl", "count": 1, "distances_Å": {"Ag–Cl": 2.289}, "bond_order": 0.68, "relaxed_force_constant_N_per_m": 175, "ligand's_intrinsic_charge_e": -0.62}], "centre's_charge_e": {"intrinsic": 0.62, "Bader": 0.56}, "dipole_moment_D": 5.67, "highest_filled_level_eV": -7.58, "orbital_gap_eV": 4.43, "zero_point_energy_kJ_per_mol": 2.0, "entropy_at_298_K_J_per_mol_K": 246, "strongest_harmonic_infrared_bands_[cm⁻¹,km/mol]": [[333, 19]], "atoms_Å": "Ag 0.000 0.000 0.000; Cl 0.054 0.846 2.126"}}, {"species": "N2", "name": "nitrogen", "formula": "N2", "smiles": "N#N", "spin": "singlet"}], "run_times": ["search over shapes, conformers and spins, with the learned potential OrbMol-v2, 3 runs (2 to 4 atoms): 12 to 23 s each on 4 vCPUs (AMD EPYC).", "PBE0-D3(BJ) relaxations and vibrations, in the DFT code, 3 runs (2 to 4 atoms): 4 to 248 s each on 4 vCPUs (AMD EPYC).", "single points in four functionals, with PBE0's charges and bond orders, in the DFT code, 3 runs (2 to 4 atoms): 9 to 58 s each on 4 vCPUs (AMD EPYC).", "PBE0 single points without and with spin–orbit coupling, in the DFT code, 3 runs (2 to 4 atoms): 3 to 8 s each on 4 vCPUs (AMD EPYC).", "CCSD(T) in a triple-zeta basis, and MP2 in a quadruple-zeta one, in the DFT code (4 atoms): 25 s on 8 vCPUs (AMD EPYC).", "CCSD(T) in a triple-zeta basis, and MP2 in a quadruple-zeta one, in the DFT code, 2 runs (2 atoms): 3 to 10 s each on 4 vCPUs (AMD EPYC).", "PBE0-D3(BJ) single points of the two unrelaxed fragments, in the DFT code (2 atoms): 10 s on 4 vCPUs (AMD EPYC)."]}